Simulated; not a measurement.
{"formula": "Mg6In5", "space_group": "Cmmm", "property": "plasma frequency and Fermi velocity", "method": {"name": "r²SCAN", "program": "The DFT code and BoltzTraP2 26.3.1", "known_error": "In our tests on 28 metals, its plasma frequencies missed the measured ones by 13% in the median and were mostly too high, most of all in the magnets Fe and FeSn, at 1.7 and 2.6 times the measured."}, "notes": ["BoltzTraP2 interpolated the bands from 6731 irreducible k-points. The sums over the Fermi surface are at 300 K, without spin–orbit coupling. The plasma frequency is Drude's, unscreened. All electrons are taken to have one mean free path λ, which isn't calculated. Correlations that make electrons heavier are left out."], "structure": {"cell": {"a": 4.543, "b": 13.572, "c": 8.518}, "sites": [["Mg", "4k", 0, 0, 0.2671], ["Mg", "8n", 0, 0.3347, 0.2564], ["In", "2b", 0.5, 0, 0], ["In", "4i", 0, 0.1681, 0], ["In", "4j", 0, 0.1669, 0.5]], "relaxed_in": "r²SCAN", "starting_structure": "a calculated one from the Alexandria database"}, "values": {"plasma_frequency_eV": 6.25, "rms_fermi_velocity_1e5_m_per_s": 9.71, "resistivity_times_mean_free_path_1e-16_ohm_m2": 13.2, "lowest_plasma_frequency_eV": 5.79, "highest_plasma_frequency_eV": 6.59, "resistivity_times_mean_free_path_along_best_axis_1e-16_ohm_m2": 12.2, "resistivity_times_mean_free_path_along_worst_axis_1e-16_ohm_m2": 15.1}, "ground_state": {"method": "r²SCAN", "program": "dft", "energy_above_hull_meV_per_atom": 54, "magnetic_order": "none"}, "notes_on_the_results": {"notes": ["The plasma frequency is 6.59 eV along a, 6.33 along c and 5.79 along b, with a root mean square of 6.25. On their own k-mesh, these sums have 0.38 states per eV and atom at the Fermi level.", "The resistivity times λ is 12.2 × 10⁻¹⁶ Ω m² along a, 12.8 along c and 15.1 along b, with a harmonic mean of 13.2.", "The remaining notes are on the crystal's structure and ground state.", "The crystal's relaxation began in space group C2/m with 11 atoms in the primitive cell, and ended within 0.03 Å of the higher symmetry of space group Cmmm."]}, "run_times": {"this_property": ["r²SCAN single point with band energies, 14 runs (11 atoms, 162 k-points): from 6 s (bands at 60 k-points) to 71 s (bands at 2,244 k-points) on 16 vCPUs, summing to 6.5 min.", "BoltzTraP2, band interpolation and Boltzmann transport, 5 runs (11 atoms): from 8 s (9 bands, 60 irreducible k-points) to 44 s (9 bands, 2,418 irreducible k-points) on 4 vCPUs (AMD EPYC), summing to 91 s.", "BoltzTraP2, band interpolation and Boltzmann transport (11 atoms, 9 bands, 6,731 irreducible k-points): 3.1 min on 32 vCPUs (AMD EPYC).", "Together these used 3.5 vCPU-hours."]}}